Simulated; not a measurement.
{"formula": "C8H8N2O2", "space_group": "P-1", "property": "Bader charges", "method": {"name": "r²SCAN+rVV10, with Bader's analysis of the density", "program": "our DFT code", "known_error": "In our tests on over 100 crystals, our DFT code's and VASP's mean charges of an element differed by 0.01 e in the median, and by about 0.3 e at most, in perchlorates, where our DFT code's match a calculation with all the electrons."}, "notes": ["Sites are numbered by element in the order of the structure's list, and are given only where an element's atoms differ by 0.05 e or more.", "A Bader charge is not an oxidation state: in a salt it's usually smaller, and in an alloy it also counts how the atoms share the space.", "Our own script averages the atoms' charges, and gives any maximum of the density on a bond between two like atoms of a non-metal or metalloid to those atoms.", "The remaining notes are on the crystal's structure and ground state.", "In a crystal of molecules, the gap in r²SCAN+rVV10 was typically 35 to 45% narrower than by G₀W₀ in our tests."], "structure": {"cell": {"a": 5.677, "b": 8.127, "c": 8.826, "alpha": 117.16, "beta": 105.72, "gamma": 88.99}, "sites": [["C", "2i", 0.0307, 0.2037, 0.4658], ["C", "2i", 0.0796, 0.5467, 0.2922], ["C", "2i", 0.1322, 0.6682, 0.4722], ["C", "2i", 0.1361, 0.4463, 0.8254], ["C", "2i", 0.2467, 0.1942, 0.5811], ["C", "2i", 0.2961, 0.3179, 0.7622], ["C", "2i", 0.313, 0.8543, 0.7878], ["C", "2i", 0.3491, 0.6866, 0.6235], ["H", "2i", 0.1764, 0.5414, 0.9665], ["H", "2i", 0.2031, 0.4464, 0.2417], ["H", "2i", 0.3097, 0.8229, 0.8949], ["H", "2i", 0.3511, 0.5605, 0.6387], ["H", "2i", 0.3714, 0.0949, 0.5333], ["H", "2i", 0.4508, 0.9734, 0.8401], ["H", "2i", 0.4623, 0.3108, 0.8536], ["H", "2i", 0.4764, 0.2895, 0.3976], ["O", "2i", 0.1206, 0.1401, 0.984], ["O", "2i", 0.2213, 0.9126, 0.2294], ["N", "2i", 0.0152, 0.9493, 0.1705], ["N", "2i", 0.0692, 0.9015, 0.72]], "relaxed_in": "r²SCAN+rVV10", "starting_structure": "a measured one from the Crystallography Open Database"}, "values": {"mean_charges_e": {"C": 0.07, "H": 0.07, "O": -0.53, "N": -0.04}, "charges_of_unlike_sites_e": {"C1": 0.3, "C2": -0.01, "C3": 0.0, "C4": -0.03, "C5": 0.0, "C6": -0.04, "C7": 0.33, "C8": 0.01, "H1": 0.07, "H2": 0.08, "H3": 0.07, "H4": 0.05, "H5": 0.1, "H6": 0.08, "H7": 0.07, "H8": 0.05, "N1": 0.69, "N2": -0.76}, "mean_basin_volumes_Å3": {"C": 9.8, "H": 5.9, "O": 15.4, "N": 7.9}}, "ground_state": {"method": "r²SCAN+rVV10", "program": "our DFT code", "energy_above_hull_meV_per_atom": 374, "magnetic_order": "none"}, "run_times": {"this_property": ["Our DFT code, r²SCAN+rVV10 single point with Bader charges (40 atoms, 140 k-points): 26 s on 16 vCPUs (Intel Xeon)."]}}